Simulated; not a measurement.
{"step": "CH2C* → CH2* + C*", "face": "RuAl(110)", "about": "Part of a network of reactions for the thermal atomic layer deposition of RuAl on itself. The slab was cut from the crystal at rev-vdW-DF2's lattice (a = 2.993 Å), and is 6.3 Å thick, with its lowest 50% of atoms held and Al and Ru outermost. In rev-vdW-DF2 its surface energy is 42% above that of the lowest face that was tried, (100), at chemical potentials midway between those of the film's equilibria with its two neighbouring solids. In rev-vdW-DF2's tests of this slab with Cl, CO and an adatom, a finer k-mesh than the energies' moved an energy of adsorption by up to 0.007 eV (0.4%), a wider cell (where the site was the same) by 0.01 eV (0.6%), and more held layers by 0.05 eV (2.7%), where the percentages are of those energies' mean size. The clean slab has no moment in rev-vdW-DF2, but r²SCAN+rVV10 has a magnetic state that is 1 meV an atom lower, which isn't used.", "method": "Plane-wave PAW DFT in our DFT code. rev-vdW-DF2 made the structures and vibrations, from starts that learned potentials proposed, and r²SCAN+rVV10, optB88-vdW and RPBE are single points on those structures. optB88-vdW is close kin to rev-vdW-DF2, so their agreement shows little, and RPBE has no dispersion, so it binds large fragments too weakly. A star marks what is adsorbed. Each fragment is alone in its cell on a clean face, where a film that grows is crowded and rough. Energies are electronic, with no zero-point energy unless they say so. The slab is Al32Ru32, with its lowest 32 atoms held, in a cell of 1.01 nm² by 22.5 Å, with a dipole correction. Its k-mesh is 2×2 shifted for structures and 3×3 for energies, which are extrapolated from a Gaussian smearing of 0.2 eV. Each energy had a search for lower electronic states. rev-vdW-DF2's also tested for a magnet, and the other methods have spin only where it found one. Wavenumbers are with the slab held still, so by the reduced mass the stretch of a bond to one of its atoms is too low, by up to about half where that atom is much the lighter. Reactants and products are each at their lowest found, and apart, from runs that aren't among those timed here. Atoms count as bonded within 1.22 times the sum of their covalent radii plus 0.1 Å, and hollows of different stacking aren't told apart.", "search": "The learned potential PET-MAD began 18 scans and 40 guesses with the bonds half made, and refined the lowest, which it also tried at 24 other places. Another learned potential climbed from 32 copies of the lowest tops. DFT tried 4 of the lowest paths, and a lower one may exist. Moves between sites and conformers are taken to be faster than the step. One calculator jumped between all these structures, which is the likely cause of any warning on its trajectory's energy.", "known_errors": ["Against 15 barriers of small molecules on Ru, Rh, Ir and NiAl, derived from measurements (three are those of functionals that match molecular beams, one of them RPBE), the mean absolute error was 0.41 eV (46% of the mean size) in rev-vdW-DF2, 0.50 (55%) in r²SCAN+rVV10, 0.35 (39%) in optB88-vdW and 0.16 (18%) in RPBE. On average rev-vdW-DF2 put the 7 from the gas 0.56 eV (77%) too low, the 5 splittings on the surface 0.29 eV (31%) too low and the 3 recombinations 0.28 eV (22%) too high. In rev-vdW-DF2, 29 differences between them of over 0.2 eV (0.87 on average) were 58% off, and 86% had the right sign. So rev-vdW-DF2 missed our pass mark (0.2 eV and 25%, with differences under 50% off and 85% right in sign). RPBE met it. Trends between faces are barely tested. No measured case had a halogen, a precursor or a large ligand, or was on Mo or a silicide.", "A random 162 steps were searched again on PET-MAD alone, about three times as hard and from another seed. In rev-vdW-DF2 its top was over 0.1 eV lower (about 14% of a typical barrier) in 24, and that much higher in 11. Only 10 of the lower ones were converged saddles that lead to the products, and those were at most 0.5 eV lower.", "As a test of the program alone, VASP made r²SCAN+rVV10 single points on the same structures for 1099 steps of smaller fragments without spin. Its barriers differed from our DFT code's by a mean 0.004 eV (0.6% of their mean size), and by at most 0.03."], "outcome": "The top is a saddle that was converged on DFT's forces, with a negative curvature along its mode. DFT relaxations from its two sides gave the structures before and after it. Those could stop at 0.05 eV/Å, so either may be a shelf and no true minimum.", "top_above_the_reactants_eV": {"rev-vdW-DF2": 1.67, "r²SCAN+rVV10": 1.66, "optB88-vdW": 1.65, "RPBE": 1.79, "range": "0.14 eV, 8% of their mean size (0.02 eV without RPBE)"}, "reaction_energy_eV": {"rev-vdW-DF2": 0.17, "r²SCAN+rVV10": 0.03, "optB88-vdW": 0.2, "RPBE": 0.26, "range": "0.23 eV, 139% of their mean size (0.17 eV without RPBE)", "signs": "too near zero to tell"}, "rates": {"about": "By transition-state theory, at kT/h over the highest in free energy of the top and the two sides, with no tunnelling, diffusion or count of equivalent paths. Where two fragments meet, a constant is per site, and is to be multiplied by both coverages. The adsorbate's atoms vibrate harmonically on a rigid slab, with imaginary modes and those under 50 cm⁻¹ raised to that, which understates the entropy of what is loosely bound.", "°C": [200, 300, 400], "forward": {"rev-vdW-DF2_zero_point_change_to_the_top_eV": -0.1, "rev-vdW-DF2_prefactor_over_the_top_at_300_°C_per_s": "3.0e+12", "log10_rate_constant_per_s": {"rev-vdW-DF2": [-4.3, -1.3, 0.8], "r²SCAN+rVV10": [-4.2, -1.3, 0.8], "optB88-vdW": [-4.1, -1.2, 0.9], "RPBE": [-5.6, -2.4, -0.1], "range": [1.5, 1.2, 1.0], "range_without_RPBE": [0.2, 0.1, 0.1]}}, "backward": {"rev-vdW-DF2_zero_point_change_to_the_top_eV": -0.01, "rev-vdW-DF2_prefactor_over_the_top_at_300_°C_per_s": "3.0e+12", "log10_rate_constant_per_s": {"rev-vdW-DF2": [-3.4, -0.6, 1.4], "r²SCAN+rVV10": [-4.8, -1.8, 0.3], "optB88-vdW": [-2.8, -0.1, 1.7], "RPBE": [-3.7, -0.9, 1.1], "range": [2.0, 1.7, 1.4], "range_without_RPBE": [2.0, 1.7, 1.4]}}}, "in_rev-vdW-DF2": {"apart": {"CH2C*": "C to 2 Al and 2 Ru; C to 1 Ru", "CH2*": "C to 1 Al and 2 Ru", "C*": "C to 2 Al and 2 Ru"}, "along_the_path": {"before": {"eV_against_the_top_on_the_structures_mesh": -1.42, "parting_C1–C2_Å": 1.39, "bonded": "C to 1 Al and 2 Ru; C to 1 Al"}, "top": {"eV_against_the_top_on_the_structures_mesh": 0.0, "parting_C1–C2_Å": 2.1, "bonded": "C to 1 Al and 2 Ru (×2)"}, "after": {"eV_against_the_top_on_the_structures_mesh": -1.61, "parting_C1–C2_Å": 3.49, "bonded": "C to 1 Al and 2 Ru (×2)"}}, "at_the_top": {"bonds_to_the_slab_Å": {"C1–Ru(s)": [1.95, 1.95], "C1–Al(s)": [2.0], "C2–Al(s)": [1.97], "C2–Ru(s)": [2.45, 2.46]}, "own_bonds_Å": {"C2–H3": 1.11, "C2–H4": 1.11}, "bader_charge_e": -1.35, "bader_charges_e": {"C1": -0.78, "C2": -0.69, "H3": 0.05, "H4": 0.06}, "work_function_eV": {"clean": 4.91, "with_it": 4.92}, "d_band_centre_of_the_bonded_atoms_when_clean_eV": -0.83, "largest_move_of_a_slab_atom_Å": 0.34, "wavenumbers_cm-1": "382i 193 318 367 462 525 574 656 799 1252 2862 2922", "structure_Å": "C1 0.00 0.00 1.14; C2 1.68 -1.19 1.51; H3 2.35 -0.54 2.11; H4 1.30 -2.02 2.14; Al(s) 1.11 -0.78 -0.33; Ru(s) -1.49 -0.71 0.11; Ru(s) 0.18 1.65 0.11; Ru(s) 3.63 -0.79 0.06; Ru(s) 1.96 -3.15 0.06"}}, "run_times": ["a search for a fragment's poses with the learned potential PET-MAD (68 atoms): 129 s on 16 vCPUs (AMD EPYC).", "a search for a step's saddles with the learned potential PET-MAD (68 atoms): 710 s on 16 vCPUs (AMD EPYC).", "rev-vdW-DF2 search for a saddle and its ends in our DFT code, with the learned potential PET-MAD choosing the steps, 2 runs (68 atoms): 421 to 723 s each on 16 vCPUs (AMD EPYC, Intel Xeon).", "rev-vdW-DF2 relaxation of a slab in our DFT code (64 atoms): 22 s on 16 vCPUs (AMD EPYC).", "rev-vdW-DF2 single point on a slab in our DFT code, with a search for lower electronic states, 3 runs (64 to 68 atoms): 40 to 566 s each on 16 vCPUs (Intel Xeon).", "r²SCAN+rVV10 single point on a slab in our DFT code, with a search for lower electronic states, 2 runs (64 to 68 atoms): 60 to 77 s each on 16 vCPUs (AMD EPYC).", "optB88-vdW single point on a slab in our DFT code, with a search for lower electronic states, 2 runs (64 to 68 atoms): 33 to 61 s each on 16 vCPUs (AMD EPYC, Intel Xeon).", "RPBE single point on a slab in our DFT code, with a search for lower electronic states, 2 runs (64 to 68 atoms): 22 to 25 s each on 16 vCPUs (AMD EPYC, Intel Xeon).", "searches for saddles and their ends with a learned potential, and not DFT (68 atoms): 5 s on one shared H100.", "rev-vdW-DF2 force constants of an adsorbate by finite differences in our DFT code (68 atoms): 197 s on 16 vCPUs (AMD EPYC)."]}